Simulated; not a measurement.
{"formula": "SiP2Se6", "space_group": "R3", "property": "electric field gradients and quadrupole couplings", "method": {"name": "r²SCAN+rVV10", "program": "dft", "known_error": "In our tests on 74 crystals, 83 quadrupole couplings of various elements lay typically 10% from the measured ones, and within 25% four times in five, though small ones can be far off."}, "notes": ["The gradients are for atoms at rest. Vzz is the tensor's principal value of largest size. A site's number counts its element's sites in the structure's order.", "The remaining notes are on the crystal's structure and ground state.", "The gap in r²SCAN+rVV10 is typically 20 to 30% too narrow, by our tests."], "caution": "Some of these results are doubtful; see the notes after them.", "structure": {"cell": {"a": 6.192, "c": 19.781}, "sites": [["Si", "3a", 0, 0, 0], ["P", "3a", 0, 0, 0.2768], ["P", "3a", 0, 0, 0.3874], ["Se", "9b", 0.0062, 0.3055, 0.0821], ["Se", "9b", 0.0055, 0.703, 0.9169]], "relaxed_in": "r²SCAN+rVV10", "starting_structure": "a calculated one from the Alexandria database"}, "values": {"sites": {"Si": {"Vzz_1e21_V_per_m2": -0.19, "asymmetry": 0.0}, "P1": {"Vzz_1e21_V_per_m2": -0.23, "asymmetry": 0.0, "Vzz_axis": "along c (towards a neighbouring P)"}, "P2": {"Vzz_1e21_V_per_m2": -0.145, "asymmetry": 0.0, "Vzz_axis": "along c (towards a neighbouring P)"}, "Se1": {"Vzz_1e21_V_per_m2": 43.9, "asymmetry": 0.85}, "Se2": {"Vzz_1e21_V_per_m2": 44.5, "asymmetry": 0.84}}}, "ground_state": {"method": "r²SCAN+rVV10", "program": "dft", "energy_above_hull_meV_per_atom": 12, "magnetic_order": "none"}, "notes_on_the_results": {"notes": ["By Löwdin's projections, P1's p orbital along the axis of Vzz holds 1.04 electrons, and the two across it 1.01 each on average; P2's p orbital along the axis of Vzz holds 1.04 electrons, and the two across it 1.01 each on average. These counts move charge from anions to cations, so they compare only between sites with like neighbours, and to about 0.03 electron. In our tests an imbalance of under 0.2 electron followed the gradient poorly.", "Where the asymmetry is near 1, Vzz's sign and axis say little."]}, "run_times": {"this_property": ["r²SCAN+rVV10 single point with electric field gradients (9 atoms, 196 k-points): 27 s on 4 vCPUs (AMD EPYC).", "r²SCAN+rVV10 single point (9 atoms, 196 k-points): 30 s on 4 vCPUs (AMD EPYC).", "Together these used 3.8 vCPU-minutes."]}}